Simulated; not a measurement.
{"formula": "MoSnSb", "space_group": "Fddd", "property": "optical response and colour of a metal", "method": {"name": "r²SCAN", "program": "dft", "known_error": "In our tests on 21 metals, its reflectance near 633 nm missed the measured one by 4 percentage points in the median, but by 19 to 28 in copper, TiN and AuAl₂, and in an earlier test by 38 in VN."}, "notes": ["The spectrum is that of independent particles, without local fields or spin–orbit coupling. The free electrons' damping isn't calculated, but taken as 0.1 eV. The transitions between bands are smeared by 0.1 eV, and their lifetimes, which would smooth peaks and dips, are left out.", "A reflectance is a flat surface's at normal incidence, and the colour is that of its mirror reflection in daylight. They and ε are means over polarisations. The film is free-standing and has that mean ε, and the sunlight is AM1.5G. The sphere is far smaller than the wavelength, and a value for a range is a mean over photon energy. The dip is the lowest clear local minimum from 390 to 750 nm, and its place is only rough.", "The lowest plasmon is taken as the first energy at which ε₁ rises through zero with an ε₂ under 2, or under 5 if that zero is sharp. The strongest peak of energy loss can lie far higher. Over 8 eV ε₁ often grazes zero, so the plasmon can be many eV wide, and another zero could have counted. Its energy hasn't been tested against measurement."], "values": {"unscreened_plasma_energy_of_free_electrons_eV": 3.0, "least_unscreened_plasma_energy_over_polarisations_eV": 2.19, "polarisation_of_plasmon_and_onset": "along a", "lowest_plasmon_eV": 18.0, "interband_onset_eV": null, "reflectance_percent": {"450 nm": 49, "550 nm": 47, "633 nm": 45, "650 nm": 45}, "permittivity_at_633_nm": {"ε1": 12, "ε2": 18}, "dip_in_reflectance": {"wavelength_nm": 720, "reflectance_percent": 45}, "interband_ε2": {"0.5 eV": 55, "0.75 eV": 35, "1 eV": 24, "1.25 eV": 21, "1.5 eV": 16, "2 eV": 18, "3 eV": 22, "5 eV": 15}, "colour_CIELAB": {"L*": 74, "a*": -1, "b*": -2, "C*": 2}, "sunlight_absorbed_by_an_opaque_piece_percent": 48, "daylight_through_a_10_nm_film_percent": 23, "width_of_hyperbolic_range_eV": 0.0, "absorption_of_a_small_sphere_in_water_um2_per_um3": {"400 to 700 nm": 8.3, "700 to 1350 nm": 5.9}, "mean_interband_ε2_from_800_to_2500_nm": 28}, "structure": {"origin_choice": 2, "cell": {"a": 5.708, "b": 9.801, "c": 18.157}, "sites": [["Mo", "16g", 0.125, 0.125, 0.2554], ["Sn", "16g", 0.125, 0.125, 0.5455], ["Sb", "16f", 0.125, 0.2819, 0.125]], "relaxed_in": "r²SCAN", "starting_structure": "a calculated one from the Alexandria database"}, "ground_state": {"method": "r²SCAN", "program": "dft", "energy_above_hull_meV_per_atom": 127, "magnetic_order": "none"}, "notes_on_the_results": {"notes": ["The free electrons' plasma energy is 3.00 eV (3.5 along a, 3.1 along b and 2.2 along c). The plasmon is given for light polarised along a, where the crystal conducts best. That polarisation's ε₁ first rises through zero at 1.46 eV, but with an ε₂ of 16 that is too damped to count as a plasmon. The lowest zero that is sharp, or has little loss, is the plasmon at 18.00 eV.", "Up to 8 eV, the mean ε₂ of the transitions between bands has a local peak of 24 at 3.2 eV. For light polarised along a, the ε₂ of the transitions between bands is already over 1 at 0.3 eV, the lowest energy that is looked at, so no onset is given. A clear window, in which it stays under 1 just above the plasmon, is looked for only where the plasmon lies under 5 eV.", "At 633 nm, by axis, ε is 7.6 + 13i along a, 12 + 13i along b and 17 + 29i along c. Depending on the polarisation, it reflects 40% along a, 41% along b and 55% along c, a contrast of 14 points by the unrounded values.", "The absorption of a small sphere of it in water has no strong, clear peak between 0.5 and 5 eV, but rises to 33 μm² per μm³ by 5 eV. The sphere's plasmon needs ε₁ near −3.5 and a small ε₂.", "From 3.17 eV to 4.29 eV, ε₁ is negative for one polarisation and positive for another, and that is the widest of several such stretches. But to count as hyperbolic it has to be larger in size than ε₂ in both, and no such range is 0.05 eV wide. Within that stretch it comes nearest at 3.32 eV, where ε is 10 + 21i along a, 6.9 + 25i along b and −2.3 + 24i along c."]}, "run_times": {"this_property": ["r²SCAN single point with independent-particle optics (12 atoms, 256 k-points, 181 bands, k·p interpolation between the k-points): 3.5 min on 4 vCPUs (Intel Xeon)."]}}